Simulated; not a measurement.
{"formula": "Ba2SmInTe5", "space_group": "Cmc2_1", "property": "relaxed structure and ground state", "method": {"name": "BLYP", "program": "our DFT code", "in_general": "The crystal is relaxed with density functional theory in our DFT code, a plane-wave PAW code, using BLYP, a GGA functional, with spin. DFT starts from a learned potential's guess (PET-MAD or PET-OMat) where that lies near the starting structure, and from the starting structure too where the guess goes far. A few collinear magnetic orders are tried wherever a moment survives, and the relaxation keeps the starting symmetry unless such an order lowers it. All this is at 0 K, for perfectly ordered crystals, without zero-point energy, spin–orbit coupling, a Hubbard U or long-range dispersion forces.", "caveats": ["Sm's empty 4f level may really lie below the conduction band, and narrow the gap.", "Holding 4f in the core can leave false steps in formation energy against La and Lu, which keep it in the valence. We haven't measured them in BLYP. A frozen 4f shell overstates the lanthanides' contraction. In our r²SCAN tests against measured cells, insulators' volumes were typically 2% too large with Pr or Nd and 1 to 2% too small with Dy to Tm, against 0.5% too large with Y, La or Lu.", "Spin–orbit coupling, which is left out, may narrow this gap. In our tests on 257 tellurides, pooled over methods from PBE and r²SCAN to hybrids and G₀W₀, it took 0.2 eV off the gap in the median, and up to 0.6.", "Our PAW files hold the 4f electrons of Sm in the core, as those of a trivalent ion, so its 4f moments and levels are left out unless a method treats that shell by name."]}, "notes": ["Sm is calculated as trivalent, with its 4f electrons held in the core, so their moment and levels are left out. Its PAW file is pslibrary's, regenerated by Quantum ESPRESSO 7.5's atomic code with an added f projector that was set by agreement with VASP.", "Holding 4f in the core can leave false steps in formation energy against La and Lu, which keep it in the valence. We haven't measured them in BLYP. A frozen 4f shell overstates the lanthanides' contraction. In our r²SCAN tests against measured cells, insulators' volumes were typically 2% too large with Pr or Nd and 1 to 2% too small with Dy to Tm, against 0.5% too large with Y, La or Lu. Sm's empty 4f level may really lie below the conduction band, and narrow the gap."], "values": {"volume_Å3_per_atom": 40.96, "density_g_per_cm3": 5.31, "formation_energy_eV_per_atom": -1.394, "band_gap_eV": 0.7, "least_direct_gap_eV": 0.7, "magnetic_order_without_4f_moments": "none"}, "structure": {"cell": {"a": 4.691, "b": 21.32, "c": 14.743}, "sites": [["Ba", "4a", 0, 0.1195, 0], ["Ba", "4a", 0, 0.1291, 0.3623], ["Sm", "4a", 0, 0.209, 0.6582], ["In", "4a", 0, 0.4421, 0.2459], ["Te", "4a", 0, 0.0501, 0.6302], ["Te", "4a", 0, 0.291, 0.0136], ["Te", "4a", 0, 0.3118, 0.3111], ["Te", "4a", 0, 0.3534, 0.6777], ["Te", "4a", 0, 0.4969, 0.9142]], "relaxed_in": "BLYP", "starting_structure": "a measured one from the Crystallography Open Database", "before_relaxation": {"space_group": "Cmc2_1", "cell": {"a": 4.535, "b": 20.151, "c": 14.086}, "sites": [["Ba", "4a", 0, 0.1184, 0], ["Ba", "4a", 0, 0.1293, 0.3657], ["Sm", "4a", 0, 0.2089, 0.6646], ["In", "4a", 0, 0.444, 0.2475], ["Te", "4a", 0, 0.0476, 0.631], ["Te", "4a", 0, 0.2924, 0.0178], ["Te", "4a", 0, 0.3107, 0.3205], ["Te", "4a", 0, 0.3584, 0.6809], ["Te", "4a", 0, 0.496, 0.9199]]}}, "measured": ["Measured at 153 K: a = 4.535 Å, b = 20.151 Å and c = 14.086 Å (Yin et al., Inorganic Chemistry, 2012; COD 4330902). The relaxed volume is 14.6% larger. In the measured cell, the relaxed fractional coordinates put every atom within 0.11 Å of its measured place."], "notes_on_the_results": {"notes": ["Relaxed Ba₂SmInTe₅: space group Cmc2_1, 18 atoms in the primitive cell, 40.96 Å³ per atom, 5.31 g/cm³", "Neighbours: Ba1 and Ba2 have 8 Te at 3.56 to 4.29 Å [more Te from 5.13 Å]. Sm has 6 Te at 3.09 to 3.41 Å [SmTe₆ octahedron, uneven bonds, angles 85 to 95°]. In has 4 Te (1 at 2.80, 2 at 2.90 and 1 at 2.94 Å) [InTe₄, with angles of 99, 104, 108 and 120°]. Te1 has 2 In at 2.90 Å (108° apart), 1 Sm at 3.41 Å and 2 Ba at 4.09 and 4.29 Å. Te2 has 2 Sm at 3.17 Å (95° apart) and 3 Ba at 3.66 Å. Te3 has 1 In at 2.94 Å, 2 Sm at 3.28 Å and 3 Ba (2 at 3.93 and 1 at 3.97 Å). Te4 has 1 Sm at 3.09 Å and 4 Ba (2 at 3.56 and 2 at 3.61 Å). Te5 has 1 In at 2.80 Å and 4 Ba (2 at 3.65 and 2 at 3.73 Å).", "Formation energy: −1.394 eV per atom, from bcc Ba (space group Im-3m), rhombohedral Sm (space group R-3m), tetragonal In (space group I4/mmm) and trigonal Te (space group P3_121).", "Magnetism: no moments survive from a start with parallel spins. Sm's 4f moment is left out, since its 4f electrons are held in the core.", "Band gap (BLYP): 0.70 eV, direct, at Γ. Spin–orbit coupling, which is left out, may narrow this gap. In our tests on 257 tellurides, pooled over methods from PBE and r²SCAN to hybrids and G₀W₀, it took 0.2 eV off the gap in the median, and up to 0.6."]}, "run_times": {"this_calculation": ["The learned potential PET-OMat, first guess at the structure, which DFT may not use (18 atoms): 9 s on 4 vCPUs (AMD EPYC).", "Our DFT code, BLYP single point, 2 runs (18 atoms): 94 s (20 k-points, spin-polarised) and 2.7 min (80 k-points) on 4 vCPUs (AMD EPYC).", "Our DFT code, BLYP relaxation, 2 runs (18 atoms): 44 s (81 k-points, 2 steps) and 3.8 min (40 k-points, 10 steps) on 16 vCPUs.", "Our DFT code, BLYP single point with band energies (18 atoms, 40 k-points, bands at 66 k-points): 1.9 min on 16 vCPUs (Intel Xeon).", "Our DFT code, BLYP single point with band energies (18 atoms, 40 k-points, bands at 16 k-points): 2.0 min on 4 vCPUs (AMD EPYC).", "Together these used 2.1 vCPU-hours."]}}